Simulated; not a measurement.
{"formula": "Co4NiRh", "space_group": "P-1", "property": "orbital make-up of the electronic states", "method": {"name": "r²SCAN, with Löwdin's projections of the states", "program": "our DFT code", "known_error": "In our tests on 61 crystals, our DFT code and VASP agreed within 0.05 eV on a centre and 1 point on a share nine times in ten, but another choice of orbitals often changes a share by 10 to 60% of itself, and typically moves a centre by 0.1 eV, or by 0.3 for an early metal's d and 0.7 for a metal's p."}, "notes": ["Our DFT code projects the states on free atoms' orbitals, made orthogonal by Löwdin's method, and our own script averages over energy, so counts and shares are approximate.", "A shell's centre is the mean energy of the middle 80% of its filled states, over all its element's atoms, and its marks are the means around their 10% and 90% points. Its count includes its share of the bonds, so a formally empty shell has one too.", "Energies are from the Fermi level, and states are counted down to −12 eV. A shell may have gaps between its marks, so its centre is a mean and needn't be a level. Weight in a distant band can pull a mark far out, and the centre too.", "Densities of states are of both spins, and are converged to about 5%, except beside narrow peaks and in dips. Those at the Fermi level are averaged over about 0.1 eV, so beside a steep edge they take in its tail.", "The rest of the states lies in shells that aren't named, such as most elements' outer s, or in no orbital, as between the atoms. Most metals' empty p shells aren't projected on, so their neighbours' counts and shares take in part of that weight.", "The remaining notes are on the crystal's structure and ground state.", "r²SCAN puts the magnetic metals Cr, Fe and Co too low in energy beside many of their compounds, so one that has been made can seem unstable, most of all where that element is among its competing phases.", "r²SCAN can give a metal moments that are too large, or that the real one lacks, and can choose the wrong order."], "caution": "The crystal's structure or ground state is in some doubt; see the notes after the results.", "structure": {"cell": {"a": 5.063, "b": 5.111, "c": 5.571, "alpha": 103.23, "beta": 102.92, "gamma": 90.14}, "sites": [["Co", "2i", -0.0002, 0.262, 0.4981], ["Co", "2i", 0.1642, 0.4207, 0.1711], ["Co", "2i", 0.3284, 0.584, 0.8346], ["Co", "2i", 0.4997, 0.7382, 0.499], ["Ni", "2i", 0.1692, 0.9163, 0.1764], ["Rh", "2i", 0.3274, 0.0848, 0.8257]], "relaxed_in": "r²SCAN", "starting_structure": "a calculated one from the Alexandria database"}, "values": {"filled_shells": {"Co 3d": {"electrons_per_atom": 7.7, "centre_eV": -2.94, "lower_mark_eV": -5.1, "upper_mark_eV": -0.9}, "Ni 3d": {"electrons_per_atom": 8.8, "centre_eV": -2.22, "lower_mark_eV": -4.3, "upper_mark_eV": -0.8}, "Rh 4d": {"electrons_per_atom": 8.4, "centre_eV": -3.33, "lower_mark_eV": -5.6, "upper_mark_eV": -0.9}}, "states_at_the_fermi_level_per_eV_per_atom": 0.9, "mean_states_per_eV_per_atom_in_ranges_from_the_fermi_level": {"−1.5 to 0 eV": 1.22, "−0.3 to 0 eV": 0.85, "0 to 0.3 eV": 0.91, "0 to 1.5 eV": 1.11}, "shares_at_the_fermi_level_percent": {"Co 3d": 63, "Ni 3d": 15, "Rh 4d": 12, "the rest": 10}, "states_at_the_fermi_level_per_eV_per_atom_of_its_element": {"Co 3d": 0.85, "Ni 3d": 0.82, "Rh 4d": 0.65}}, "ground_state": {"method": "r²SCAN", "program": "our DFT code", "energy_above_hull_meV_per_atom": 44, "magnetic_order": "ferromagnetic"}, "notes_on_the_results": {"notes": ["Within 1.5 eV of the Fermi level the density of states, per eV and atom and averaged over about 0.1 eV, is highest (1.85) at the lower end of that range. Within 1.5 eV of the Fermi level it is lowest (0.46) at the upper end of that range.", "The remaining notes are on the crystal's structure and ground state.", "The ground state leaves out spin–orbit coupling, which is strong on Rh, and can change or remove the moments, and with them the order and any gap."]}, "run_times": {"this_property": ["Our DFT code, r²SCAN single point with density of states (12 atoms, 7×7×7 k-mesh, 13×13×13 k-mesh for the density of states, spin-polarised): 15 min on 16 vCPUs (Intel Xeon)."]}}